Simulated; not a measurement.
{"formula": "Hf2TiNi2Rh2As4", "space_group": "Pm", "property": "electric field gradients and quadrupole couplings", "method": {"name": "r²SCAN", "program": "our DFT code", "known_error": "In our tests on 74 crystals, 83 quadrupole couplings of various elements lay typically 10% from the measured ones, and within 25% four times in five, though small ones can be far off."}, "notes": ["The gradients are for atoms at rest. Vzz is the tensor's principal value of largest size. A coupling is the size of eQVzz/h, for the isotope's tabulated quadrupole moment Q (Stone, IAEA, INDC(NDS)-0833, 2021). A site's number counts its element's sites in the structure's order.", "Spin–orbit coupling is left out, which can move the gradients at and beside Hf. In our tests it moved some heavy elements' by next to nothing, and Bi's in Bi₂Se₃ by over half."], "caution": "Some of these results are doubtful; see the notes after them.", "structure": {"cell": {"a": 6.339, "b": 3.802, "c": 7.333, "beta": 89.87}, "sites": [["Hf", "1a", 0, 0, 0], ["Hf", "1b", 0.074, 0.5, 0.6284], ["Ti", "1a", 0.5188, 0, 0.1371], ["Ni", "1a", 0.916, 0, 0.3691], ["Ni", "1b", 0.1727, 0.5, 0.2585], ["Rh", "1a", 0.3758, 0, 0.7476], ["Rh", "1b", 0.7077, 0.5, 0.8884], ["As", "1a", 0.2982, 0, 0.4213], ["As", "1a", 0.7598, 0, 0.6678], ["As", "1b", 0.3091, 0.5, 0.9569], ["As", "1b", 0.7829, 0.5, 0.2264]], "relaxed_in": "r²SCAN", "starting_structure": "a calculated one from the Open Quantum Materials Database"}, "values": {"sites": {"Hf1": {"Vzz_1e21_V_per_m2": -3.8, "asymmetry": 0.57, "isotope": "177Hf", "quadrupole_coupling_size_MHz": 309, "highest_NQR_line_MHz": 64.0}, "Hf2": {"Vzz_1e21_V_per_m2": 9.43, "asymmetry": 0.76, "isotope": "177Hf", "quadrupole_coupling_size_MHz": 768, "highest_NQR_line_MHz": 154}, "Ti": {"Vzz_1e21_V_per_m2": -2.75, "asymmetry": 0.13, "isotope": "49Ti", "quadrupole_coupling_size_MHz": 16.4, "highest_NQR_line_MHz": 3.51}, "Ni1": {"Vzz_1e21_V_per_m2": -1.87, "asymmetry": 0.8, "isotope": "61Ni", "quadrupole_coupling_size_MHz": 7.31, "highest_NQR_line_MHz": 4.02}, "Ni2": {"Vzz_1e21_V_per_m2": 1.27, "asymmetry": 0.81, "isotope": "61Ni", "quadrupole_coupling_size_MHz": 4.96, "highest_NQR_line_MHz": 2.74}, "Rh1": {"Vzz_1e21_V_per_m2": -3.17, "asymmetry": 0.44}, "Rh2": {"Vzz_1e21_V_per_m2": -1.75, "asymmetry": 0.77}, "As1": {"Vzz_1e21_V_per_m2": -11.8, "asymmetry": 0.69, "Vzz_axis": "towards a neighbouring Ti", "isotope": "75As", "quadrupole_coupling_size_MHz": 88.4, "highest_NQR_line_MHz": 47.5}, "As2": {"Vzz_1e21_V_per_m2": 4.5, "asymmetry": 0.59, "Vzz_axis": "at 65° to its shortest bond (to Ni)", "isotope": "75As", "quadrupole_coupling_size_MHz": 33.8, "highest_NQR_line_MHz": 17.9}, "As3": {"Vzz_1e21_V_per_m2": 2.07, "asymmetry": 0.84, "Vzz_axis": "towards a neighbouring Ni", "isotope": "75As", "quadrupole_coupling_size_MHz": 15.6, "highest_NQR_line_MHz": 8.65}, "As4": {"Vzz_1e21_V_per_m2": 8.41, "asymmetry": 0.48, "Vzz_axis": "towards a neighbouring Rh", "isotope": "75As", "quadrupole_coupling_size_MHz": 63.2, "highest_NQR_line_MHz": 32.8}}}, "ground_state": {"method": "r²SCAN", "program": "our DFT code", "energy_above_hull_meV_per_atom": 48, "magnetic_order": "none"}, "notes_on_the_results": {"notes": ["By Löwdin's projections, As1's p orbital along the axis of Vzz holds 1.34 electrons, and the two across it 1.23 each on average; As2's p orbital along the axis of Vzz holds 1.21 electrons, and the two across it 1.26 each on average; As4's p orbital along the axis of Vzz holds 1.20 electrons, and the two across it 1.32 each on average. These counts move charge from anions to cations, so they compare only between sites with like neighbours, and to about 0.03 electron. In our tests an imbalance of under 0.2 electron followed the gradient poorly.", "The gradient at Ni1 and Ni2 is less sure than the known error says. In our repeats of gradients over 0.3 × 10²¹ V/m² that passed our other checks, our DFT code's and VASP's sizes differed by over a quarter at 17 of 48 sites of Ni and 12 of 44 of Ir, against 4% of all others.", "At Hf1, Hf2, Ti, Ni1, Ni2, Rh1 and Rh2, a coarser mesh of k-points may change the gradient by up to a quarter, or by 0.04 × 10²¹ V/m² where it is small.", "Where the asymmetry is near 1, Vzz's sign and axis say little."]}, "run_times": {"this_property": ["Our DFT code, r²SCAN single point with electric field gradients, 2 runs (11 atoms): 27 s (480 k-points) and 48 s (1,008 k-points) on 16 vCPUs (AMD EPYC).", "Our DFT code, r²SCAN single point (11 atoms, 480 k-points): 47 s on 16 vCPUs (AMD EPYC).", "Together these used 33 vCPU-minutes."]}}